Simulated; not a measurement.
{"formula": "AgCrSnCl6", "space_group": "P312", "property": "Bader charges", "method": {"name": "r²SCAN+U+rVV10 (U = 1 eV on Cr), with Bader's analysis of the density", "program": "our DFT code", "known_error": "In our tests on over 100 crystals, our DFT code's and VASP's mean charges of an element differed by 0.01 e in the median, and by about 0.3 e at most, in perchlorates, where our DFT code's match a calculation with all the electrons."}, "notes": ["A Bader charge is not an oxidation state: in a salt it's usually smaller, and in an alloy it also counts how the atoms share the space.", "Our own script averages the atoms' charges, and gives any maximum of the density on a bond between two like atoms of a non-metal or metalloid to those atoms.", "The values leave out spin–orbit coupling.", "The remaining notes are on the crystal's structure and ground state.", "In our tests on five chlorides and bromides, the gap in r²SCAN with a U was up to 1.5 eV too narrow.", "r²SCAN+U+rVV10 can choose the wrong magnetic order, or give one to a crystal that really has none."], "values": {"mean_charges_e": {"Ag": 0.63, "Cr": 1.66, "Sn": 1.41, "Cl": -0.62}, "mean_basin_volumes_Å3": {"Ag": 18.9, "Cr": 9.3, "Sn": 22.4, "Cl": 28.2}}, "structure": {"cell": {"a": 6.564, "c": 5.926}, "sites": [["Ag", "1a", 0, 0, 0], ["Cr", "1c", "1/3", "2/3", 0], ["Sn", "1f", "2/3", "1/3", 0.5], ["Cl", "6l", 0.0413, 0.3706, 0.2325]], "relaxed_in": "r²SCAN+U+rVV10 (U = 1 eV on Cr)", "starting_structure": "a calculated one from the Alexandria database"}, "ground_state": {"method": "r²SCAN+U+rVV10", "program": "our DFT code", "energy_above_hull_meV_per_atom": 65, "magnetic_order": "antiferromagnetic"}, "run_times": {"this_property": ["Our DFT code, r²SCAN+U+rVV10 single point with Bader charges (18 atoms, 144 k-points, spin-polarised): 1.9 min on 16 vCPUs (Intel Xeon)."]}}